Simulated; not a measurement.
{"formula": "Pd2Ag5Au5", "space_group": "C2/m", "property": "band gap", "method": {"name": "HSE06, without phonons or spin–orbit coupling", "program": "dft", "known_error": "In our tests HSE06 closed several narrow gaps, of up to 0.3 eV, and an optical one of 0.75 eV. A zero can also be false where the real crystal has a lower symmetry."}, "values": {"band_gap_eV": 0.0, "band_gap_with_spin_orbit_eV": null}, "structure": {"cell": {"a": 12.246, "b": 4.1, "c": 9.056, "beta": 116.75}, "sites": [["Pd", "4i", 0.1671, 0, 0.4993], ["Ag", "2a", 0, 0, 0], ["Ag", "4i", 0.0821, 0, 0.7462], ["Ag", "4i", 0.2512, 0, 0.2553], ["Au", "2d", 0, 0.5, 0.5], ["Au", "4i", 0.3335, 0, 0.9998], ["Au", "4i", 0.4132, 0, 0.7432]], "relaxed_in": "r²SCAN", "starting_structure": "a calculated one from the Alexandria database"}, "ground_state": {"method": "r²SCAN", "program": "dft", "energy_above_hull_meV_per_atom": 4, "band_gap_eV": 0.0, "band_gap_with_spin_orbit_eV": 0.0, "magnetic_order": "none"}, "notes_on_the_results": {"notes": ["HSE06 with spin–orbit coupling wasn't run, since so plain a metal would have no gap with it either."]}, "run_times": {"this_property": ["HSE06 single point with band energies (12 atoms, 81 k-points, bands at 14 k-points): 27 s on 16 vCPUs (AMD EPYC)."]}}